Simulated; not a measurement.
{"material": "amorphous SiO₂/largely crystalline HfO₂ with an oxide layer of 75% Y and 25% W", "family": "dipole layers between amorphous silica and largely crystalline hafnia", "design": {"dopant": "Y", "codopant": "W", "share": 25}, "added_cations_1e14_per_cm2": {"W": 1.81, "Y": 5.44}, "method": "Learned potentials made this structure. NEP89 quenched the two films, and PET-MAD relaxed them, and then, with every mass set to 25 u, melted the middle of the stack at 5000 K, held it at 3200 K for 4.5 ps, cooled it to 1400 K in 9 ps and then to 100 K, and relaxed it. r²SCAN at 500 eV (PAW, Γ point, dipole correction) then relaxed it for up to 12 steps, towards 0.12 eV/Å. Atoms tagged 0 stayed where the potentials put them, and those tagged 2 moved as one body. The undoped stacks' and crystalline oxides' values were calculated beforehand in the DFT code, with the same PAW files. A threshold shift is the vacuum step of a blank, which is the same stack with a layer of HfO₂, less this stack's.", "check_against_measurements": "This method missed its check: for six elements, differences between mean shifts were 0.32 V off, where 0.25 was allowed and predicting no change gives 0.44. That supports a large change's direction, and not its size. The other quantities are unchecked. No measured shift was compared for W. Measured with Y alone, in other stacks: −0.14 V for 0.1 nm of its oxide, and −0.22 V for 0.7 nm (Zheng et al., IEEE Transactions on Electron Devices, 2022).", "limits": "There is no silicon channel, gate metal or fixed charge, and the layer was put at the interface by hand. The potentials have no explicit long-range electrostatics. PET-MAD's energies favour large dipoles more than r²SCAN's do, so it probably exaggerates differences between layers. The slab's free faces can set its gap. The melt's height is fixed by an assumed volume for each oxide, which the added thickness mostly repeats.", "note": "This is one small glass. Its step scatters from glass to glass by 0.6 to 1.2 V, depending on the layer, so only the mean of many is a prediction. A state's shares are as the DFT code divides it among the atoms, and another division would give other shares.", "zero_of_the_shifts": "The blank only adds HfO₂ to HfO₂, which should shift nothing, yet its vacuum step lies 0.26 ± 0.05 V from that of the stack with no layer, for an unknown cause. So the zero of these shifts is unsure by about that much, and those from the blank were mostly more negative than the measured ones.", "threshold_shift_of_all_cells_V": {"mean": -0.401, "standard_error": 0.072, "cells": 128, "mean_from_the_stack_with_no_layer": -0.137}, "r2SCAN": {"vacuum_step_hafnia_less_silica_eV": -1.202, "slab_gap_eV": 3.622, "highest_filled_state_shares": {"Si": 0.0, "O": 0.95, "Hf": 0.05, "W": 0.0, "Y": 0.0}, "lowest_empty_state_shares": {"Si": 0.02, "O": 0.38, "Hf": 0.02, "W": 0.56, "Y": 0.02}, "threshold_shift_V": -0.94, "largest_force_left_eV_per_angstrom": 0.098, "dopants": {"W": {"effective_coordination_number": 4.27, "oxygen_bond_angstrom": 1.809, "share_of_its_oxygens_on_Si": 0.33, "share_of_its_oxygens_on_Hf": 0.33}, "Y": {"effective_coordination_number": 4.64, "oxygen_bond_angstrom": 2.206, "share_of_its_oxygens_on_Si": 0.61, "share_of_its_oxygens_on_Hf": 0.3}}, "Si_O_Si_bridges": 40, "oxygens_on_one_Si": 16, "O_O_bonds": 0}, "structure_from_the_learned_potentials": {"cell_angstrom": [10.5, 10.5, 30.0], "elements": "Si Si O O O Si O Si Si O O Si O O Si O O O O O O Si O O Si Si Si Si O O O Si O O O O Si O Si O O O O O Si O O O Si O O Si O Si O O Si O O O Si O Si O O O O O Si O Si O Hf O Hf O O O O O O O O O Hf Hf Hf Hf O O O O O O O Hf Hf Hf O O O O O Hf Hf O O O O Hf O Hf O O O Hf O Hf Hf O Hf O O Hf O O O O Hf Hf Hf O Hf O O O O O Hf O Hf O O O O O W Y Y O O O O Y O Y O O Y O Y O O W O O O", "tags": "11010011101110000100101101000010011000100000001101111100010111110011101111111111112121212122211211222122222122221212212212121221212111212111122211111111111111111111111", "positions_angstrom": [[6.367, 4.407, 13.003], [5.729, 7.528, 9.675], [6.332, 1.3, 5.374], [5.63, 0.512, 13.62], [5.314, 8.679, 8.582], [4.929, 1.329, 6.228], [1.304, 2.902, 14.214], [7.747, 3.208, 10.55], [1.707, 9.239, 13.808], [9.841, 3.925, 7.102], [6.368, 2.454, 10.37], [9.655, 7.906, 14.668], [1.145, 1.926, 11.667], [1.359, 10.039, 5.621], [8.41, 9.022, 7.569], [3.289, 8.158, 5.801], [5.456, 6.79, 6.598], [5.684, 3.01, 13.598], [3.045, 9.826, 7.814], [9.927, 9.384, 7.14], [4.452, 6.65, 10.208], [8.284, 3.799, 7.563], [9.102, 2.3, 10.89], [8.634, 2.029, 18.329], [10.483, 0.13, 6.266], [10.344, 7.873, 11.962], [7.74, 1.018, 6.149], [6.879, 6.454, 7.292], [4.402, 2.863, 6.308], [0.426, 1.409, 7.136], [1.183, 8.714, 12.358], [3.821, 6.833, 6.58], [3.861, 0.31, 5.538], [3.491, 1.883, 12.934], [4.119, 5.24, 18.861], [8.003, 7.577, 6.964], [0.567, 2.962, 7.528], [3.082, 6.84, 8.059], [0.145, 2.825, 10.71], [7.867, 2.301, 7.135], [8.279, 9.181, 9.161], [9.19, 0.723, 5.395], [6.716, 6.516, 8.912], [3.444, 5.372, 5.954], [4.472, 10.071, 8.587], [1.948, 3.514, 6.953], [9.904, 4.15, 16.931], [4.178, 10.41, 10.11], [2.856, 9.693, 6.184], [5.277, 5.474, 12.601], [7.533, 4.126, 11.92], [3.441, 5.797, 9.223], [6.575, 8.169, 10.902], [9.118, 1.164, 16.952], [8.104, 3.951, 9.155], [0.556, 2.949, 9.146], [3.469, 4.04, 6.904], [3.173, 8.695, 14.197], [7.447, 10.14, 6.931], [9.179, 8.9, 11.552], [4.702, 1.777, 14.116], [1.567, 0.347, 13.8], [1.152, 5.554, 11.243], [0.167, 4.296, 11.368], [3.98, 4.497, 8.409], [5.157, 0.792, 7.762], [2.183, 5.282, 10.041], [7.295, 0.044, 11.488], [1.83, 1.809, 13.147], [7.414, 4.981, 6.867], [7.828, 9.229, 10.717], [0.214, 6.826, 10.817], [7.724, 6.476, 20.429], [0.685, 10.413, 19.086], [7.73, 1.304, 20.486], [9.462, 7.162, 16.077], [9.294, 10.046, 17.328], [1.277, 5.279, 15.519], [7.07, 4.94, 14.438], [2.454, 0.186, 20.779], [7.871, 7.776, 18.864], [9.292, 2.731, 20.845], [2.431, 9.647, 24.617], [6.023, 7.951, 20.918], [2.429, 2.963, 23.091], [2.462, 3.953, 19.259], [5.928, 8.212, 23.097], [9.456, 9.315, 19.413], [4.179, 6.808, 22.611], [9.512, 5.401, 20.534], [9.43, 9.643, 24.622], [7.678, 9.33, 22.804], [2.428, 1.586, 24.564], [9.42, 7.922, 20.979], [4.145, 2.712, 19.03], [4.181, 0.297, 24.189], [2.356, 9.198, 19.274], [9.553, 3.932, 19.012], [2.429, 6.837, 24.567], [0.679, 9.33, 22.801], [0.682, 6.809, 22.61], [8.057, 1.142, 15.696], [0.679, 4.08, 22.799], [5.929, 2.963, 23.092], [7.68, 0.296, 24.19], [2.427, 4.395, 24.618], [7.677, 6.81, 22.611], [2.42, 5.396, 20.755], [4.178, 1.559, 22.608], [7.68, 5.546, 24.19], [0.682, 1.558, 22.606], [9.429, 2.962, 23.091], [0.892, 5.351, 18.706], [5.93, 4.391, 24.62], [6.13, 2.734, 20.749], [4.179, 5.547, 24.192], [7.68, 1.558, 22.607], [5.775, 9.262, 19.325], [0.68, 5.546, 24.189], [9.43, 6.833, 24.564], [0.697, 1.333, 20.532], [4.18, 4.081, 22.803], [2.337, 7.943, 20.941], [9.429, 8.212, 23.095], [2.374, 8.741, 17.226], [4.182, 9.333, 22.8], [9.429, 1.582, 24.56], [4.352, 5.618, 15.32], [2.43, 8.213, 23.094], [4.1, 1.321, 20.477], [0.68, 0.297, 24.187], [4.137, 7.978, 19.147], [4.147, 6.559, 20.508], [0.753, 2.77, 19.143], [5.929, 9.641, 24.626], [5.781, 0.229, 20.734], [9.43, 4.393, 24.618], [2.462, 2.723, 20.977], [5.751, 4.057, 19.209], [7.658, 4.786, 18.991], [0.695, 6.536, 20.497], [5.93, 1.581, 24.559], [7.68, 4.081, 22.801], [5.926, 6.832, 24.566], [2.22, 3.386, 17.106], [5.895, 5.464, 20.68], [0.872, 3.558, 16.005], [1.015, 6.97, 16.978], [7.807, 0.342, 13.768], [4.016, 10.481, 18.767], [0.618, 8.642, 14.89], [1.97, 5.847, 12.576], [4.12, 1.548, 15.55], [5.284, 1.044, 11.389], [8.383, 8.929, 14.548], [3.932, 10.06, 16.511], [5.932, 3.855, 17.048], [7.6, 10.232, 19.207], [7.738, 8.573, 16.779], [5.794, 9.309, 17.178], [3.673, 6.584, 13.416], [9.443, 0.198, 20.888], [0.55, 7.898, 18.965], [5.976, 5.195, 15.903], [6.566, 6.6, 16.709], [0.012, 1.784, 16.324], [9.78, 7.088, 13.282]]}, "structure_after_r2SCAN": {"cell_angstrom": [10.5, 10.5, 30.0], "elements": "Si Si O O O Si O Si Si O O Si O O Si O O O O O O Si O O Si Si Si Si O O O Si O O O O Si O Si O O O O O Si O O O Si O O Si O Si O O Si O O O Si O Si O O O O O Si O Si O Hf O Hf O O O O O O O O O Hf Hf Hf Hf O O O O O O O Hf Hf Hf O O O O O Hf Hf O O O O Hf O Hf O O O Hf O Hf Hf O Hf O O Hf O O O O Hf Hf Hf O Hf O O O O O Hf O Hf O O O O O W Y Y O O O O Y O Y O O Y O Y O O W O O O", "tags": "11010011101110000100101101000010011000100000001101111100010111110011101111111111112121212122211211222122222122221212212212121221212111212111122211111111111111111111111", "positions_angstrom": [[6.55, 5.005, 12.941], [5.744, 7.538, 9.687], [6.332, 1.3, 5.374], [6.025, 1.11, 13.634], [5.314, 8.679, 8.582], [4.929, 1.329, 6.228], [1.836, 3.47, 14.089], [7.807, 3.449, 10.659], [2.044, 9.679, 13.519], [9.841, 3.925, 7.102], [6.469, 2.612, 10.723], [10.084, 8.455, 14.578], [1.356, 2.361, 11.67], [1.359, 10.039, 5.621], [8.41, 9.022, 7.569], [3.289, 8.158, 5.801], [5.456, 6.79, 6.598], [5.989, 3.673, 13.74], [3.045, 9.826, 7.814], [9.927, 9.384, 7.14], [4.483, 6.636, 10.178], [8.284, 3.799, 7.563], [9.175, 2.553, 11.125], [9.171, 2.819, 18.096], [10.483, 0.13, 6.266], [10.536, 8.203, 11.871], [7.74, 1.018, 6.149], [6.879, 6.454, 7.292], [4.402, 2.863, 6.308], [0.426, 1.409, 7.136], [1.242, 9.26, 12.156], [3.821, 6.833, 6.58], [3.861, 0.31, 5.538], [3.877, 2.36, 12.786], [4.679, 6.016, 18.728], [8.003, 7.577, 6.964], [0.567, 2.962, 7.528], [3.082, 6.84, 8.059], [0.213, 3.084, 10.728], [7.867, 2.301, 7.135], [8.279, 9.181, 9.161], [9.19, 0.723, 5.395], [6.716, 6.516, 8.912], [3.444, 5.372, 5.954], [4.472, 10.071, 8.587], [1.948, 3.514, 6.953], [10.528, 4.968, 16.75], [4.193, 10.458, 10.098], [2.856, 9.693, 6.184], [5.343, 5.975, 12.658], [7.61, 4.648, 11.769], [3.467, 5.808, 9.215], [6.594, 8.211, 10.897], [9.63, 1.903, 16.748], [8.104, 3.951, 9.155], [0.556, 2.949, 9.146], [3.469, 4.04, 6.904], [3.473, 8.99, 13.692], [7.447, 10.14, 6.931], [9.221, 9.021, 11.499], [5.058, 2.386, 14.024], [2.015, 0.796, 13.651], [1.198, 5.794, 11.15], [0.106, 4.609, 11.232], [3.98, 4.497, 8.409], [5.157, 0.792, 7.762], [2.166, 5.309, 9.966], [7.352, 0.11, 11.449], [2.219, 2.294, 13.058], [7.414, 4.981, 6.867], [7.843, 9.264, 10.714], [0.386, 7.143, 10.727], [8.283, 7.25, 20.295], [1.231, 11.194, 18.936], [8.269, 2.08, 20.36], [9.929, 7.815, 16.04], [9.824, 10.808, 17.181], [1.958, 5.992, 15.261], [7.434, 5.646, 14.223], [2.998, 0.953, 20.642], [8.396, 8.562, 18.734], [9.829, 3.509, 20.67], [2.982, 10.432, 24.47], [6.579, 8.731, 20.78], [2.98, 3.748, 22.944], [3.015, 4.732, 19.122], [6.479, 8.996, 22.95], [9.999, 10.102, 19.262], [4.73, 7.593, 22.464], [10.076, 6.167, 20.4], [9.981, 10.428, 24.475], [8.23, 10.115, 22.657], [2.979, 2.371, 24.417], [9.97, 8.7, 20.826], [4.698, 3.495, 18.896], [4.732, 1.082, 24.042], [2.885, 9.961, 19.142], [10.097, 4.704, 18.862], [2.98, 7.622, 24.42], [1.23, 10.115, 22.654], [1.233, 7.594, 22.463], [8.621, 1.802, 15.443], [1.23, 4.865, 22.652], [6.48, 3.748, 22.944], [8.231, 1.081, 24.043], [2.978, 5.18, 24.471], [8.228, 7.595, 22.464], [2.97, 6.171, 20.616], [4.729, 2.344, 22.46], [8.231, 6.331, 24.043], [1.233, 2.343, 22.459], [9.98, 3.747, 22.944], [1.442, 6.122, 18.57], [6.482, 5.176, 24.474], [6.684, 3.518, 20.614], [4.73, 6.332, 24.045], [8.232, 2.343, 22.46], [6.336, 10.04, 19.207], [1.231, 6.331, 24.042], [9.981, 7.618, 24.417], [1.246, 2.108, 20.386], [4.731, 4.866, 22.656], [2.877, 8.719, 20.794], [9.98, 8.997, 22.948], [2.908, 9.454, 17.082], [4.733, 10.118, 22.653], [9.98, 2.367, 24.413], [4.801, 6.207, 15.482], [2.981, 8.998, 22.947], [4.638, 2.097, 20.335], [1.231, 1.082, 24.04], [4.689, 8.764, 19.014], [4.702, 7.334, 20.365], [1.299, 3.551, 19.009], [6.48, 10.426, 24.478], [6.321, 1.012, 20.604], [9.981, 5.178, 24.472], [3.008, 3.495, 20.828], [6.313, 4.838, 19.079], [8.224, 5.59, 18.865], [1.241, 7.309, 20.356], [6.481, 2.366, 24.412], [8.231, 4.866, 22.654], [6.478, 7.617, 24.419], [2.748, 4.122, 16.97], [6.451, 6.249, 20.544], [1.426, 4.265, 15.845], [1.529, 7.705, 16.833], [8.225, 0.956, 13.527], [4.545, 11.256, 18.637], [1.09, 9.116, 14.742], [2.05, 6.08, 12.44], [4.365, 2.177, 15.413], [5.357, 1.025, 11.408], [8.897, 9.57, 14.407], [4.47, 10.786, 16.455], [6.605, 4.557, 16.972], [8.148, 11.03, 19.079], [8.258, 9.31, 16.645], [6.355, 10.084, 17.084], [3.589, 6.74, 13.641], [9.992, 0.982, 20.739], [1.09, 8.669, 18.813], [6.496, 5.882, 15.8], [7.106, 7.342, 16.503], [0.537, 2.554, 16.176], [10.148, 7.487, 13.292]]}, "run_times": ["melt and quench of 2 cells with the learned potential PET-MAD, 64 runs (167 atoms): 2,083 to 6,681 s each on 4 vCPUs (AMD EPYC, Intel Xeon).", "r²SCAN relaxation, 128 runs (167 atoms): 107 to 625 s each on 16 vCPUs (AMD EPYC, Intel Xeon).", "HSE06 single point, 4 runs (167 atoms): 434 to 575 s each on 16 vCPUs (AMD EPYC)."]}